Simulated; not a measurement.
{"molecule": "RuS3", "what": "How ruthenium trisulfide ionises, takes up an electron and breaks into ions, in the gas", "formula": "RuS3", "about": "Each species is calculated as one molecule in vacuum, in its lowest form found. Molecules are chosen to fill series, and some have never been made.", "series": ["The ions of MS3, in the gas", "The ions of RuSₙ, in the gas", "Ions by the loss of S from MS3, in the gas", "Ions by the loss of S from RuSₙ, in the gas"], "method": {"program": "PySCF 2.15.1, with density fitting. Our own code converges most of its orbitals, by direct minimisation, moves the atoms, and does some of its sums in a faster order.", "structures": "Relaxed in ωB97X-D3(BJ) and def2-TZVP (def2-SVP on C and H past 12 atoms), with core potentials beyond Kr, and with diffuse s and p functions for an anion. Differences of its forces gave the harmonic vibrations. Hirshfeld's charges and spins rest on spherical, spin-restricted Hartree–Fock atoms in their ground configurations, with fractional fillings.", "search": "A neutral's shapes, conformers and spins were searched with the learned potential OrbMol-v2, and then with DFT. Each ion was relaxed in its likely spins, first in def2-SVP, from the neutral's structure, from forms that the potential proposed and, with up to 8 atoms, from stretched and bent ones. It's the lowest form that any start reached, even if its bonds changed. Other isomers weren't searched for, and may lie lower.", "energies": "Differences of single points on those structures, with all electrons and scalar relativity (X2C), in x2c-TZVPPall with diffuse s, p and d functions (on H, x2c-TZVPall with a diffuse s). Each electronic state is the lowest found in ωB97X-D3(BJ), and the other methods start from it. Open shells are unrestricted, and so is a singlet where that was found to lower it. The main method is ωB97M-V, whose VV10 term is added after convergence, and B2GP-PLYP is a double hybrid. Each species has the spin that is lowest in ωB97M-V, unless all three other functionals put another lower. PBE0, and r²SCAN more so, tend to spread a hole or an extra electron too widely, which makes such ions too stable. An anion counts only if it holds its electron, in ωB97M-V and at its own structure, since the energy of one that doesn't depends on the basis.", "CCSD(T)": "On BHandHLYP's determinant of the same state, in x2c-QZVPPall with diffuse s to f functions (on H, x2c-TZVPPall with diffuse s and p). The empty orbitals are cut to the natural ones with fillings over about 10⁻⁴, and MP2 adds the rest. The valence is correlated, with the outer core of groups 1 to 12 and the filled d shell of groups 13 and 14. It isn't extrapolated to a complete basis.", "shared_terms": "Every method's value includes the same spin–orbit shift, from two-component X2C with Boettger's screening, in a split-valence basis, with 30% exact and 70% non-collinear Slater exchange, whose spin part is scaled where a transition metal's spin would otherwise change. In tests that scaling itself lowered a state by up to 0.14 eV (2% of an ionisation energy), and which states had it isn't recorded. The shift can also miss much of a degenerate level's lowering, which matters most in small radicals of heavy metals. Adiabatic values and thresholds are for 0 K, with the same unscaled zero-point energies. Vertical ones have none. An affinity is positive where the anion lies below the neutral."}, "checks_against_measurements": ["On 24 measured vertical ionisation energies of transition metals' compounds (d⁰ and d¹⁰ halides and oxides, metallocenes and two carbonyls), ωB97M-V is off by a mean of 0.22 eV (2.3%), which passes the limit of 5% that was set beforehand, as do its trends. It had no case like this one, so this counts as unchecked.", "On 23 measured adiabatic ionisation energies of transition metals' compounds (small oxides, carbonyls, Cp compounds and three monofluorides), ωB97M-V is off by a mean of 0.22 eV (2.9%), which passes the limit of 5% that was set beforehand, as do its trends. It had no case like this one, so this counts as unchecked.", "On 36 measured adiabatic electron affinities of transition metals' compounds (mostly oxides and carbonyls, with only two halides), ωB97M-V is off by a mean of 0.20 eV (9.8%), which passes the limit of 12% that was set beforehand, as do its trends. It had no case like this one, so this counts as unchecked.", "On 14 measured vertical detachment energies (two thirds of them of metal halides' closed-shell anions), ωB97M-V is off by a mean of 0.13 eV (2.7%), but that is too few to judge. It gave no value for 1 more. Its mean signed error is -2.0%, and its largest is 0.22 eV. Its differences between related molecules are 17% off, and 5 of the 5 that are clearly not zero have the right sign. The other methods' mean errors are PBE0-D3(BJ) 11.1% on 14, r²SCAN-D4 15.0% on 14, B2GP-PLYP-D3(BJ) 5.4% on 14, CCSD(T) 1.2% on 14.", "On 16 measured thresholds of dissociative ionisation (of halomethanes, three hydrides and three carbonyls), ωB97M-V is off by a mean of 0.25 eV (2.1%), which passes the limit of 3% that was set beforehand, as do its trends. It had no case like this one, so this counts as unchecked.", "Vertical affinities and the other thresholds have no check of their own."], "check_of_the_search": "120 of these molecules, of up to 25 atoms, were drawn at random and calculated again from other starts, with twice the search. Of 63 main-group ones, 59 kept their ionisation energies and adiabatic affinity within 0.05 eV (about 0.5% of an ionisation energy), and in 1 a value changed by over 0.2 eV or only one search found the ion. Of 57 with a transition metal, 54 kept their ionisation energies and adiabatic affinity within 0.05 eV (about 0.5% of an ionisation energy), and in none a value changed by over 0.2 eV or only one search found the ion.", "check_in_a_second_code": "Psi4 1.11 repeated ωB97M-V's single points for 56 small molecules drawn at random, from its own first guess and with no search for the electronic state. Of 99 adiabatic ionisation energies and affinities, 88 agree within 0.02 eV (about 0.2% of an ionisation energy, or 1% of an affinity), and 9 differ by over 0.1 eV. In 8 of those Psi4's total energies are the higher, as they would be if it stopped in a higher state. The median difference is 0.3 meV. ", "doubts": ["Some of these results are doubtful; see the notes after them."], "ionisation": {"vertical_ionisation_energy": {"eV": {"ωB97M-V": 9.51, "PBE0-D3(BJ)": 9.37, "r²SCAN-D4": 9.27, "B2GP-PLYP-D3(BJ)": 9.66, "CCSD(T)": 9.58}, "agreement": "They agree on its sign, and span 0.39 eV (4% of ωB97M-V's).", "of_which_eV": {"spin–orbit": 0.01}}, "adiabatic_ionisation_energy": {"the_ion_is": "rearranged", "eV": {"ωB97M-V": 7.96, "PBE0-D3(BJ)": 8.13, "r²SCAN-D4": 8.55, "B2GP-PLYP-D3(BJ)": 9.33, "CCSD(T)": 8.83}, "agreement": "They agree on its sign, and span 1.37 eV (17% of ωB97M-V's).", "of_which_eV": {"zero-point": 0.0, "spin–orbit": 0.0}}, "the_ion's_relaxation_from_the_neutral's_structure_in_ωB97M-V_eV": -1.54, "the_orbital_that_is_emptied_in_ωB97M-V": {"percent_on": {"Ru 4d": 66, "S 3p": 22, "Ru 5s": 12}, "rms_radius_Å": 1.4, "without_that_electron_it_is_a": "doublet"}, "notes": ["RuS3⁺ has 1 new S–S contact at a bonding distance (1.94 Å).", "A spectrum is unlikely to show the adiabatic value, since that form is so unlike the neutral, and a barrier may lie between them.", "In the search's def2-SVP, the lowest form with the neutral's bonds is a doublet 1.2 eV higher, which may not be a minimum."]}, "attachment": {"vertical_electron_affinity": {"eV": {"ωB97M-V": 2.93, "PBE0-D3(BJ)": 2.92, "r²SCAN-D4": 2.79, "B2GP-PLYP-D3(BJ)": 2.19, "CCSD(T)": 2.6}, "agreement": "They agree on its sign, and span 0.74 eV (25% of ωB97M-V's).", "of_which_eV": {"spin–orbit": 0.03}}, "adiabatic_electron_affinity": {"eV": {"ωB97M-V": 3.12, "PBE0-D3(BJ)": 3.13, "r²SCAN-D4": 3.06, "B2GP-PLYP-D3(BJ)": 2.35, "CCSD(T)": 2.87}, "agreement": "They agree on its sign, and span 0.78 eV (25% of ωB97M-V's).", "of_which_eV": {"zero-point": 0.02, "spin–orbit": 0.02}}, "anion's_vertical_detachment_energy": {"eV": {"ωB97M-V": 3.19, "PBE0-D3(BJ)": 3.15, "r²SCAN-D4": 3.0, "B2GP-PLYP-D3(BJ)": 2.19, "CCSD(T)": 2.78}, "agreement": "They agree on its sign, and span 1.00 eV (31% of ωB97M-V's).", "of_which_eV": {"spin–orbit": 0.01}}, "the_ion's_relaxation_from_the_neutral's_structure_in_ωB97M-V_eV": -0.18, "the_extra_electron's_orbital_in_the_relaxed_anion_in_ωB97M-V": {"percent_on": {"S 3p": 61, "Ru 4d": 38}, "rms_radius_Å": 1.9, "without_that_electron_it_is_a": "singlet"}}, "breaking": {"a_threshold_is": "The least energy that an electron has to bring, for two parts at rest in their lowest forms. An ion can appear later than that, since no barrier or rate of breaking is calculated, and attachment happens only at the molecule's resonances, which aren't calculated either. A negative threshold means that the step gives out energy. To break a bond into neutrals or an ion pair, an electron usually has to excite the molecule first, which can take several eV more than the energy given. Only the breaks that are listed were calculated, and another, such as one within a ligand or the loss of H2 or HX, may need less.", "breaks": [{"parts": [{"species": "RuS2", "name": "ruthenium disulfide", "spins": {"RuS2": "triplet", "RuS2⁺": "doublet", "RuS2⁻": "quartet"}, "in_ωB97M-V_eV": {"adiabatic ionisation energy, to RuS2⁺ (rearranged)": 7.36, "adiabatic electron affinity": 2.69}, "notes": ["RuS2⁺ has 1 new S–S contact at a bonding distance (1.92 Å).", "In the search's def2-SVP, the lowest form with the neutral's bonds is a doublet 1.1 eV higher, which may not be a minimum."]}, {"species": "S", "name": "sulfur atom", "spins": {"S": "triplet", "S⁺": "quartet", "S⁻": "doublet"}, "in_ωB97M-V_eV": {"adiabatic ionisation energy": 10.38, "adiabatic electron affinity": 2.13}}], "thresholds": [{"bond dissociation energy at 0 K": "RuS3 → RuS2 + S", "eV": {"ωB97M-V": 3.66, "PBE0-D3(BJ)": 3.83, "r²SCAN-D4": 4.18, "B2GP-PLYP-D3(BJ)": 4.75, "CCSD(T)": 4.09}, "agreement": "They agree on its sign, and span 1.09 eV (30% of ωB97M-V's).", "of_which_eV": {"zero-point": -0.06, "spin–orbit": -0.04}}, {"dissociative ionisation": "e⁻ + RuS3 → RuS2⁺ (rearranged) + S + 2 e⁻", "eV": {"ωB97M-V": 11.02, "PBE0-D3(BJ)": 11.52, "r²SCAN-D4": 12.42, "B2GP-PLYP-D3(BJ)": 13.16, "CCSD(T)": 12.28}, "agreement": "They agree on its sign, and span 2.14 eV (19% of ωB97M-V's).", "of_which_eV": {"zero-point": -0.06, "spin–orbit": -0.03}, "dissociation_energy_of_RuS3⁺_into_these_in_ωB97M-V_eV": 3.06}, {"dissociative ionisation": "e⁻ + RuS3 → RuS2 + S⁺ + 2 e⁻", "eV": {"ωB97M-V": 14.04, "PBE0-D3(BJ)": 14.23, "r²SCAN-D4": 14.55, "B2GP-PLYP-D3(BJ)": 15.02, "CCSD(T)": 14.34}, "agreement": "They agree on its sign, and span 0.98 eV (7% of ωB97M-V's).", "of_which_eV": {"zero-point": -0.06, "spin–orbit": -0.03}, "dissociation_energy_of_RuS3⁺_into_these_in_ωB97M-V_eV": 6.08}, {"dissociative attachment": "e⁻ + RuS3 → RuS2⁻ + S", "eV": {"ωB97M-V": 0.97, "PBE0-D3(BJ)": 1.17, "r²SCAN-D4": 1.6, "B2GP-PLYP-D3(BJ)": 2.45, "CCSD(T)": 1.63}, "agreement": "They agree on its sign, and span 1.48 eV (153% of ωB97M-V's).", "of_which_eV": {"zero-point": -0.07, "spin–orbit": -0.02}, "dissociation_energy_of_RuS3⁻_into_these_in_ωB97M-V_eV": 4.09}, {"dissociative attachment": "e⁻ + RuS3 → RuS2 + S⁻", "eV": {"ωB97M-V": 1.53, "PBE0-D3(BJ)": 1.76, "r²SCAN-D4": 2.05, "B2GP-PLYP-D3(BJ)": 2.75, "CCSD(T)": 2.06}, "agreement": "They agree on its sign, and span 1.22 eV (80% of ωB97M-V's).", "of_which_eV": {"zero-point": -0.06, "spin–orbit": -0.06}, "dissociation_energy_of_RuS3⁻_into_these_in_ωB97M-V_eV": 4.65}, {"ion pair": "e⁻ + RuS3 → RuS2⁺ (rearranged) + S⁻ + e⁻", "eV": {"ωB97M-V": 8.89, "PBE0-D3(BJ)": 9.45, "r²SCAN-D4": 10.29, "B2GP-PLYP-D3(BJ)": 11.16, "CCSD(T)": 10.26}, "agreement": "They agree on its sign, and span 2.27 eV (26% of ωB97M-V's).", "of_which_eV": {"zero-point": -0.06, "spin–orbit": -0.05}}]}], "notes": ["In ωB97M-V the lowest dissociative ionisation here is e⁻ + RuS3 → RuS2⁺ (rearranged) + S + 2 e⁻, at 11.02 eV. It's the lowest in the other methods too.", "Of the thresholds given, the lowest whose ion keeps its own bonds is e⁻ + RuS3 → RuS2 + S⁺ + 2 e⁻, at 14.04 eV.", "In ωB97M-V the lowest dissociative attachment here is e⁻ + RuS3 → RuS2⁻ + S, at 0.97 eV. It's the lowest in the other methods too."]}, "structures": [{"species": "RuS3", "spin": "singlet", "spins_relaxed": ["singlet", "triplet"], "starts_relaxed": {"by the learned potential": 34, "by DFT": 10}, "in_ωB97X-D3(BJ)": {"parts": [{"part": "Ru", "count": 1, "Hirshfeld_charge_e": 0.31}, {"part": "S", "count": 3, "distances_Å": {"Ru–S": 2.024}, "Hirshfeld_charge_e": -0.1}], "angles_degrees": {"S–Ru–S": [120]}, "zero_point_energy_eV": 0.139, "harmonic_wavenumbers_cm⁻¹": "96 176 176 563 619 619", "atoms_Å": "Ru 0.000 0.000 0.000; S -0.605 -1.815 -0.658; S -0.736 1.682 -0.851; S 1.343 0.133 1.508"}}, {"species": "RuS3⁺", "spin": "doublet", "⟨S²⟩_in_ωB97M-V": 1.59, "starts_relaxed": {"by the learned potential": 18, "by DFT": 8}, "in_ωB97X-D3(BJ)": {"parts": [{"part": "Ru", "count": 1, "Hirshfeld_charge_e": 0.54, "Hirshfeld_spin": 1.12}, {"part": "S", "count": 2, "distances_Å": {"Ru–S": 2.244}, "Hirshfeld_charge_e": 0.19, "Hirshfeld_spin": -0.47}, {"part": "S", "count": 1, "distances_Å": {"Ru–S": 2.01}, "Hirshfeld_charge_e": 0.08, "Hirshfeld_spin": 0.81}], "angles_degrees": {"S–Ru–S": [51, 109]}, "zero_point_energy_eV": 0.137, "harmonic_wavenumbers_cm⁻¹": "122 124 323 363 586 690", "atoms_Å": "Ru 0.000 0.000 0.000; S -0.409 -1.083 -1.922; S -0.462 0.858 -2.021; S 1.988 0.069 0.290"}}, {"species": "RuS3⁻", "spin": "doublet", "⟨S²⟩_in_ωB97M-V": 0.82, "spins_relaxed": ["doublet", "quartet"], "electronic_energies_of_other_low_spins_over_this_one_eV": {"quartet": {"ωB97M-V": 0.19, "PBE0-D3(BJ)": 0.09, "r²SCAN-D4": 0.16, "B2GP-PLYP-D3(BJ)": 0.22}}, "starts_relaxed": {"by the learned potential": 36, "by DFT": 14}, "in_ωB97X-D3(BJ)": {"parts": [{"part": "Ru", "count": 1, "Hirshfeld_charge_e": 0.16, "Hirshfeld_spin": 0.49}, {"part": "S", "count": 2, "distances_Å": {"Ru–S": 2.079}, "Hirshfeld_charge_e": -0.41, "Hirshfeld_spin": 0.36}, {"part": "S", "count": 1, "distances_Å": {"Ru–S": 2.057}, "Hirshfeld_charge_e": -0.35, "Hirshfeld_spin": -0.2}], "angles_degrees": {"S–Ru–S": [116, 122]}, "zero_point_energy_eV": 0.122, "harmonic_wavenumbers_cm⁻¹": "70 141 170 508 511 563", "atoms_Å": "Ru 0.000 0.000 0.000; S -0.654 -1.828 -0.745; S -0.808 1.685 -0.911; S 1.358 0.133 1.540"}}], "notes_on_the_results": {"doubts": ["ωB97M-V is 1.36 eV from CCSD(T) for e⁻ + RuS3 → RuS2⁺ (rearranged) + S⁻ + e⁻ (and over 0.35 eV for the anion's vertical detachment energy, the adiabatic ionisation energy and 4 more thresholds), so the main value is unsure.", "CCSD(T) is unsure, since its triples move it by 1.46 eV for e⁻ + RuS3 → RuS2⁺ (rearranged) + S + 2 e⁻ (and over 0.6 eV for the adiabatic ionisation energy and 5 more thresholds).", "The double hybrid lies 0.87 eV outside the other functionals' range for e⁻ + RuS3 → RuS2⁺ (rearranged) + S⁻ + e⁻ (and over 0.6 eV for the adiabatic electron affinity, the adiabatic ionisation energy, the anion's vertical detachment energy and 3 more thresholds). Either side may be wrong, as where one determinant describes a species badly.", "In ωB97M-V, RuS3⁺ is a mixture of spins (⟨S²⟩ is 1.59, against 0.75 for a pure doublet), and no energy is corrected for that.", "In the reference determinant of B2GP-PLYP-D3(BJ), RuS3⁻ is a mixture of spins (⟨S²⟩ is 1.10, against 0.75 for a pure doublet), which makes B2GP-PLYP-D3(BJ) less sure.", "The quintet of RuS2 lies too close to its triplet to be sure of its spin.", "In ωB97M-V, RuS2⁺ is a mixture of spins (⟨S²⟩ is 1.51, against 0.75 for a pure doublet), and no energy is corrected for that.", "The methods disagree on the spin of RuS2⁻: the doublet is lower in B2GP-PLYP-D3(BJ), by up to 0.05 eV. The relaxed RuS2⁻ is taken as the quartet in every method.", "In the reference determinant of CCSD(T), RuS3⁺ at the neutral's structure is a mixture of spins (⟨S²⟩ is 1.29, against 0.75 for a pure doublet), which makes CCSD(T) and B2GP-PLYP-D3(BJ) less sure.", "In the reference determinant of B2GP-PLYP-D3(BJ), RuS3⁻ at the neutral's structure is a mixture of spins (⟨S²⟩ is 1.00, against 0.75 for a pure doublet), which makes B2GP-PLYP-D3(BJ) less sure.", "In B2GP-PLYP-D3(BJ) the adiabatic affinity is above the vertical detachment energy, by up to 0.14 eV in electronic energy, which a method's own lowest structures and states couldn't give. These are single points on ωB97X-D3(BJ)'s, so at least one of the two values is poor there."]}, "run_times": ["search over shapes, conformers and spins, with the learned potential OrbMol-v2, 2 runs (3 to 4 atoms): 11 to 18 s each on 4 vCPUs (AMD EPYC, Intel Xeon).", "ωB97X-D3(BJ) relaxations of a neutral species, with its vibrations, and its single points in four functionals and with spin–orbit coupling, and its ions at that structure, its Hartree–Fock orbitals and its dipole in small fields, in PySCF, 3 runs (1 to 4 atoms): 23 to 1,168 s each on 4 vCPUs (AMD EPYC, Intel Xeon).", "CCSD(T) in a quadruple-zeta basis, in PySCF, 6 runs (4 atoms): 142 to 1,401 s each on 16 vCPUs (AMD EPYC).", "search over the ions' shapes, conformers and spins, with the learned potential OrbMol-v2, 2 runs (3 to 4 atoms): 22 to 27 s each on 4 vCPUs (AMD EPYC).", "ωB97X-D3(BJ) relaxations of a cation, with its vibrations, and its single points in four functionals and with spin–orbit coupling, in PySCF, 3 runs (1 to 4 atoms): 10 to 546 s each on 4 vCPUs (AMD EPYC, Intel Xeon).", "ωB97X-D3(BJ) relaxations of an anion, with its vibrations, and its single points in four functionals and with spin–orbit coupling, in PySCF, 3 runs (1 to 4 atoms): 16 to 1,028 s each on 4 vCPUs (AMD EPYC, Intel Xeon).", "CCSD(T) in a quadruple-zeta basis, in PySCF, 6 runs (3 atoms): 217 to 735 s each on 8 vCPUs (AMD EPYC, Intel Xeon).", "CCSD(T) in a quadruple-zeta basis, in PySCF, 3 runs (1 atoms): 6 to 7 s each on 4 vCPUs (AMD EPYC).", "a repeat of a neutral's Hartree–Fock orbitals, in PySCF (4 atoms): 17 s on 16 vCPUs (AMD EPYC)."]}